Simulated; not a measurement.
{"formula": "La3Pd13B2", "space_group": "P6/mmm", "property": "relaxed structure and formation energy", "method": {"name": "r²SCAN", "program": "dft", "known_error": "On alloys and other crystals with few anions or none in our tests, it missed measured formation enthalpies by 0.05 eV per atom and volumes by 1.5% on average. Its competing phases and elements may have used any of our builds. Put on one zero, their energies agreed within 0.13 meV per atom in nine of ten, but about one magnetic run in fifty ended in another state."}, "notes": ["A learned potential took the relaxation's first steps, and DFT finished it. No distortion of lower symmetry was looked for, except any that an order of spins or orbitals brings, so the crystal may be unstable against one.", "The hull is built from a list of measured and predicted phases of these elements, in the same method. Most of those were relaxed by a learned potential and then loosely by DFT, which in a few left the potential's cell as it was.", "In our tests the cohesive energies of 22 transition metals missed by 0.4 eV per atom on average, and a compound carries its elements' errors in proportion.", "The states at the Fermi level are averaged over about 0.1 eV.", "A label such as La1 counts that element's sites, in the structure's order.", "Our list of phases has no other structure of this formula, so none was compared."], "values": {"formation_energy_eV_per_atom": -0.657, "energy_above_hull_meV_per_atom": 0, "cohesive_energy_eV_per_atom": 4.96, "band_gap_eV": 0.0, "states_at_fermi_level_per_eV_per_atom": 0.31, "unenhanced_sommerfeld_coefficient_mJ_per_K2_per_mol_of_atoms": 0.72, "density_g_per_cm3": 9.75, "volume_Å3_per_atom": 17.23, "magnetic_order": "none", "dimensions_of_bonding": 3, "is_polar": false, "nearest_neighbours_Å": {"Pd–B": 2.17, "Pd–Pd": 2.72, "La–Pd": 3.11}, "neighbours": {"La1": "12 Pd at 3.11 Å, 6 B at 3.14 Å and 2 La at 4.05 Å", "La2": "18 Pd (6 at 3.15, 6 at 3.38 and 6 at 3.73 Å) and 2 La at 4.01 and 4.05 Å", "Pd1": "8 Pd (4 at 2.72 and 4 at 2.75 Å) and 4 La at 3.38 Å [icosahedron]", "Pd2": "9 Pd (3 at 2.75, 3 at 2.79 and 3 at 3.14 Å) and 3 La at 3.15 Å", "Pd3": "2 B at 2.17 Å (92° apart), 7 Pd (4 at 2.72, 2 at 2.79 and 1 at 3.01 Å) and 4 La (2 at 3.11 and 2 at 3.73 Å)", "B": "6 Pd at 2.17 Å and 3 La at 3.14 Å [BPd₆La₃ tricapped trigonal prism]"}, "lowest_mixture_of_other_formulas": [{"formula": "LaPd4B", "space_group": "Pnma", "share_of_atoms": 0.444, "formation_energy_eV_per_atom": -0.677, "structure_is_by_analogy": true}, {"formula": "LaPd3", "space_group": "Pm-3m", "share_of_atoms": 0.37, "formation_energy_eV_per_atom": -0.82, "structure_is_from": "the Materials Project"}, {"formula": "Pd4B", "space_group": "C2/c", "share_of_atoms": 0.185, "formation_energy_eV_per_atom": -0.246, "structure_is_from": "Alexandria"}], "energy_above_that_mixture_meV_per_atom": -7}, "structure": {"cell": {"a": 5.436, "c": 12.121}, "sites": [["La", "1a", 0, 0, 0], ["La", "2e", 0, 0, 0.3345], ["Pd", "3g", 0.5, 0, 0.5], ["Pd", "4h", "1/3", "2/3", 0.3142], ["Pd", "6i", 0.5, 0, 0.1241], ["B", "2c", "1/3", "2/3", 0]], "relaxed_in": "r²SCAN", "before_relaxation": {"source": "a guess, made by putting other elements into another crystal's structure, and relaxing or resizing it with learned potentials", "space_group": "P6/mmm", "cell": {"a": 5.45, "c": 12.101}, "sites": [["La", "1a", 0, 0, 0], ["La", "2e", 0, 0, 0.3356], ["Pd", "3g", 0.5, 0, 0.5], ["Pd", "4h", "1/3", "2/3", 0.3139], ["Pd", "6i", 0.5, 0, 0.1234], ["B", "2c", "1/3", "2/3", 0]]}}, "notes_on_the_results": {"notes": ["The formation energy is relative to double hcp La, fcc Pd (ferromagnetic in r²SCAN, unlike the real metal; the moments lower that metal by about 10 meV per Pd atom) and α-rhombohedral B.", "The relaxed crystal is itself among the listed phases, one built by analogy with a form of La₃Ni₁₃B₂.", "No lower state came from starting with parallel or opposed spins."]}, "run_times": {"relaxation_and_ground_state": ["The learned potential PET-MAD, first guess at the structure, which DFT may not use (18 atoms): 9 s on 4 vCPUs (Intel Xeon).", "r²SCAN single point, 8 runs (18 atoms): from 13 s (147 k-points, light settings) to 29 s (324 k-points) on 4 vCPUs (AMD EPYC), summing to 2.7 min.", "r²SCAN single point, 4 runs (spin-polarised, light settings): from 13 s (18 atoms, 147 k-points) to 73 s (36 atoms, 96 k-points) on 16 vCPUs, summing to 3.2 min.", "r²SCAN relaxation (18 atoms, 147 k-points, 5 steps): 11 s on 16 vCPUs (AMD EPYC).", "r²SCAN single point with band energies (18 atoms, 196 k-points, bands at 76 k-points): 16 s on 16 vCPUs (AMD EPYC).", "Together these used 69 vCPU-minutes."]}}